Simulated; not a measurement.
{"formula": "CsNaPdBi2", "space_group": "Cmcm", "property": "refractive index and optical absorption", "method": {"name": "r²SCAN with spin–orbit coupling, by independent particles, with the shift that would give HSE06's gap without the coupling, and without excitons, local fields or phonons", "program": "dft", "known_error": "In our tests it missed 15 measured gaps of compounds of Tl, Pb or Bi by 0.4 eV on average, mostly too low, and eight refractive indices were 4% too high."}, "notes": ["Each transition is smeared by 0.1 eV, which limits how well an onset is placed.", "The onsets share the error of HSE06's gap. In our tests on nine compounds of Pd, Pt or Ir without moments, none an oxide, fluoride or chloride, HSE06 missed the measured gap by 0.3 eV on average, either way.", "The remaining notes are on the crystal's structure and ground state.", "Without spin–orbit coupling, the gap in r²SCAN+rVV10 of a compound of Pb, Bi or Po can be far wider than the real one, as it is in PbTe and Bi₂Te₃."], "values": {"refractive_index_at_long_wavelengths": 3.87, "electronic_permittivity": 14.9, "refractive_index_at_589_nm": 2.77, "refractive_index_at_589_nm_by_polarisation": {"along a": 3.14, "along b": 2.38, "along c": 2.82}, "birefringence_at_long_wavelengths": 0.27, "birefringence_at_589_nm": 0.762, "abbe_number": null, "onset_of_direct_absorption_at_1_per_μm_eV": 0.88, "onset_above_band_gap_eV": 0.27, "onset_of_direct_absorption_at_10_per_μm_eV": 1.09, "direct_absorption_at_589_nm_per_μm": 49, "efficiency_of_an_ideal_solar_cell_0.5_μm_thick_by_direct_absorption_percent": 16.0}, "structure": {"cell": {"a": 7.521, "b": 13.812, "c": 6.354}, "sites": [["Cs", "4c", 0, 0.3936, 0.25], ["Na", "4c", 0, 0.819, 0.25], ["Pd", "4a", 0, 0, 0], ["Bi", "8g", 0.1965, 0.1221, 0.25]], "relaxed_in": "r²SCAN+rVV10", "starting_structure": "a calculated one, made by putting other elements into a structure from the Materials Project or the Crystallography Open Database and relaxing it with the learned potential PET-OMat"}, "ground_state": {"method": "r²SCAN+rVV10", "program": "dft", "energy_above_hull_meV_per_atom": 15, "magnetic_order": "none"}, "notes_on_the_results": {"notes": ["Every transition is moved up by 0.31 eV, which without the coupling would make the least direct gap 0.97 eV, as in HSE06. The coupling narrows r²SCAN's least direct gap by 0.09 eV, to 0.57 eV, which the shift makes 0.88 eV. It narrows r²SCAN's band gap by 0.08 eV, and the same change turns the 0.69 eV in HSE06 into 0.61 eV.", "Some polarisation reaches 1 per μm at 0.88 eV, and at 0.98 eV all of them do, a spread of 0.10 eV. By axis, it is first reached at 0.91 eV along a, 0.98 eV along b and 0.88 eV along c.", "Up to 8 eV, the mean ε₂, smoothed by 0.1 eV, has a peak of 21 at 1.4 eV.", "Light of 589 nm lies above the direct gap, so the index there is the real part of a complex one, which we haven't tested and which can change fast with the wavelength. The mean index doesn't rise from 656 nm to 486, where it is 3.17 and 2.26, so it has no Abbe number.", "Sunlight (AM1.5G) offers 61.9 mA/cm² above the band gap of 0.61 eV, of which a film 500 nm thick on a mirror, with no reflection at its front, absorbs 51.9 by direct transitions. With only the radiative loss of a perfect absorber with that gap, a film's efficiency would be 16.0%.", "Without the coupling, by the same functional and shift, absorption would reach 1 per μm at 1.04 eV, which is 0.35 eV above its band gap of 0.69 eV; the spread between polarisations would be 0.12 eV; at 589 nm the absorption would be 47 per μm and the index 2.99; a film's efficiency would be 17.7%."]}, "run_times": {"this_property": ["r²SCAN single point, 2 runs (10 atoms): 12 s (36 k-points) and 19 s (120 k-points) on 4 vCPUs (Intel Xeon).", "r²SCAN single point with band energies, 4 runs (10 atoms, 80 k-points): from 18 s (bands at 16 k-points) to 39 s (bands at 86 k-points) on 4 vCPUs (Intel Xeon 6975P-C), summing to 1.9 min.", "HSE06 single point with band energies (10 atoms, 48 k-points, bands at 7 k-points): 26 s on 16 vCPUs (Intel Xeon).", "r²SCAN+SOC single point with band energies (10 atoms, 48 k-points, with a search for the band edges over many further k-points): 18 s on 16 vCPUs (Intel Xeon).", "r²SCAN+SOC ground state and band symmetries (10 atoms, 4×4×4 k-mesh): 44 s on 16 vCPUs (AMD EPYC).", "r²SCAN+SOC single point with independent-particle optics (10 atoms, 64 k-points, 1,728-point k-mesh for the optics, 268 bands): 16 min on 16 vCPUs (Intel Xeon).", "r²SCAN single point with independent-particle optics (10 atoms, 64 k-points, 1,728-point k-mesh for the optics, 134 bands): 2.4 min on 16 vCPUs (Intel Xeon).", "r²SCAN single point with independent-particle optics (10 atoms, 120 k-points, 60-point k-mesh for the optics, 134 bands, k·p interpolation between the k-points): 1.7 min on 4 vCPUs (Intel Xeon).", "Together these used 5.6 vCPU-hours."]}}